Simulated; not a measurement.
{"formula": "SrCaZn2", "space_group": "Fm-3m", "property": "orbital make-up of the electronic states", "method": {"name": "r²SCAN, with Löwdin's projections of the states", "program": "our DFT code", "known_error": "In our tests on 61 crystals, our DFT code and VASP agreed within 0.05 eV on a centre and 1 point on a share nine times in ten, but another choice of orbitals often changes a share by 10 to 60% of itself, and typically moves a centre by 0.1 eV, or by 0.3 for an early metal's d and 0.7 for a metal's p."}, "notes": ["Our DFT code projects the states on free atoms' orbitals, made orthogonal by Löwdin's method, and our own script averages over energy, so counts and shares are approximate.", "A shell's centre is the mean energy of the middle 80% of its filled states, over all its element's atoms, and its marks are the means around their 10% and 90% points. Its count includes its share of the bonds, so a formally empty shell has one too.", "In our tests against measurement (in arXiv:1505.05245 and arXiv:2007.11150), r²SCAN put the d states of Zn and Cd 1.6 to 3.2 eV too high.", "Energies are from the Fermi level, and states are counted down to −17 eV. A shell may have gaps between its marks, so its centre is a mean and needn't be a level. Weight in a distant band can pull a mark far out, and the centre too.", "Densities of states are of both spins, and are converged to about 5%, except beside narrow peaks and in dips. Those at the Fermi level are averaged over about 0.1 eV, so beside a steep edge they take in its tail.", "The empty d shells of Sr and Ca are projected on for the shares, and not for the counts.", "The d shells of Sr and Ca are wide enough to take in part of the neighbours' states, so their weight at the Fermi level can be too high."], "caution": "Some of these results are doubtful; see the notes after them.", "structure": {"cell": {"a": 7.55}, "sites": [["Sr", "4a", 0, 0, 0], ["Ca", "4b", 0.5, 0.5, 0.5], ["Zn", "8c", 0.25, 0.25, 0.25]], "relaxed_in": "r²SCAN", "starting_structure": "a calculated one from the Alexandria database"}, "values": {"filled_shells": {"Zn 3d": {"electrons_per_atom": 10.0, "centre_eV": -7.17, "lower_mark_eV": -7.2, "upper_mark_eV": -7.1}}, "states_at_the_fermi_level_per_eV_per_atom": 0.7, "mean_states_per_eV_per_atom_in_ranges_from_the_fermi_level": {"−1.5 to 0 eV": 0.58, "−0.3 to 0 eV": 0.68, "0 to 0.3 eV": 0.64, "0 to 1.5 eV": 0.53}, "shares_at_the_fermi_level_percent": {"Sr 4d": 33, "Ca 3d": 21, "the rest": 46}, "states_at_the_fermi_level_per_eV_per_atom_of_its_element": {"Sr 4d": 0.91, "Ca 3d": 0.59, "Zn 3d": 0.005}}, "ground_state": {"method": "r²SCAN", "program": "our DFT code", "energy_above_hull_meV_per_atom": 57, "magnetic_order": "none"}, "notes_on_the_results": {"notes": ["Within 1.5 eV of the Fermi level the density of states, per eV and atom and averaged over about 0.1 eV, is highest (0.98) at −0.55 eV. It stays above half of that from −0.83 to +0.62 eV. Within 1.5 eV of the Fermi level it is lowest (0.23) at the lower end of that range.", "The rest of the states lies in shells that aren't named, such as most elements' outer s, or in no orbital, as between the atoms. At the Fermi level it is so large that the named shells are a poor description. Most metals' empty p shells aren't projected on, so their neighbours' counts and shares take in part of that weight.", "The remaining notes are on the crystal's structure and ground state.", "Another structure of this formula, one from the Materials Project in space group Pmc2_1, lies 37 meV per atom below the crystal."]}, "run_times": {"this_property": ["Our DFT code, r²SCAN single point with density of states, 2 runs (4 atoms, 8×8×8 k-mesh, 15×15×15 k-mesh for the density of states): 15 s each on 4 vCPUs (Intel Xeon).", "Of these, the runs added for the analysis of the shells (methods run: r²SCAN) used 60 vCPU-seconds.", "Of these, the runs added for the analysis of the Fermi level (methods run: r²SCAN) used 60 vCPU-seconds.", "A calculation may also rest on runs that weren't added for it."]}}